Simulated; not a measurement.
{"material": "amorphous Hf₈₁Al₁₉ oxide", "family": "amorphous high-κ oxides", "design": {"base": "Hf", "second": "Al", "second_percent": 19, "third": null, "third_percent": 0, "fourth": null, "fourth_percent": 0, "nitrogen": 0}, "nominal_atomic_percent": {"Al": 6.54, "Hf": 27.88, "O": 65.58}, "method": "One cell of this glass, which learned potentials quenched from the melt and DFT then relaxed. One cell's values scatter about the glass's. Springs kept the hot anions from pairing. So fast a quench leaves more disorder than a real glass has, and the composition may really crystallise or unmix. VASP then calculated the cells in r²SCAN+rVV10 at one k-point, without spin. A cell counts as relaxed if no force is over 0.15 eV/Å. A learned potential proposes how the ions follow a strain or a field, and directions in which it slides are pinned. That can leave one cell's modulus a fifth too high. The moduli are Voigt's averages, an upper bound. Neighbours are counted within 1.32 times the cation's usual distance to its three nearest anions, and their means are over the cations. The mean bond length averages each kind of bond's median. The formation energy is from the elements' crystals and molecules, whose runs had their own cutoff and k-meshes, with no correction. The electrons' responses are plain r²SCAN's. The spectrum is of independent electrons on a finer mesh, with the empty bands raised by HSE06's shift. Tauc's line is fitted where α is 30,000 to 200,000 per cm, and no gap is given where it ends well below the cells' lowest transitions. The index is at 633 nm, from ε∞ in a finite field, with that spectrum's dispersion.", "check_against_measurements": {"summary": "Against measurements on dense films and bulk glasses of oxides and oxynitrides, this method's mean error, and its root-mean-square error in a change, were: density 1% low and 5% (45 cases); Young's modulus 18% low and 21% (29 cases); index 1% high and 3% (34 cases); dielectric constant κ 3% low and 37% (76 cases); Tauc gap 13% low and 23% (31 cases, and 1 with no value). Over amorphous materials of all sorts, they were 1% high and 2% for 50 bond lengths, and 1% high and 13% for 53 coordination numbers. No formation energy or thermal conductivity was compared.", "properties": {"density": {"bar": "met", "least_change_taken_as_resolved": "12%"}, "Young's modulus": {"bar": "missed, with an error in a change of 21% (23% among films), against a bar of 11% and 64% for predicting no change", "least_change_taken_as_resolved": "26%"}, "refractive index": {"bar": "missed, with an error in a change of 4.1% among films, against a bar of 3.5% and 19% for predicting no change", "least_change_taken_as_resolved": "7%"}, "dielectric constant κ": {"bar": "missed, with an error in a change of 37% (45% among films), against a bar of 15% and 90% for predicting no change", "least_change_taken_as_resolved": "57%"}, "Tauc gap": {"bar": "missed, with an error in a change of 23%, against a bar of 9% and 39% for predicting no change", "least_change_taken_as_resolved": "26%"}, "mean bond length": {"bar": "missed, with an error in a change of 2.7% among films, against a bar of 2% and 22% for predicting no change", "least_change_taken_as_resolved": "4%"}, "mean coordination number": {"bar": "missed, with an error in a change of 13% (15% among films), against a bar of 10% and 69% for predicting no change", "least_change_taken_as_resolved": "17%"}}}, "atoms_in_the_cell": {"Al": 6, "Hf": 28, "O": 65}, "density_g_per_cm3": 8.321, "youngs_modulus_gpa": 150.906, "mean_coordination": 6.059, "mean_bond_length_angstrom": 2.073, "formation_energy_ev_per_atom": -3.629, "bulk_modulus_gpa": 138.843, "shear_modulus_gpa": 57.211, "failures": [], "structure_from_the_learned_potential": {"cubic_cell_side_angstrom": 10.75, "positions_angstrom": {"Al": [[5.004, 1.348, 6.999], [5.233, 8.719, 10.36], [8.335, 6.845, 3.534], [7.286, 8.867, 5.864], [5.397, 2.196, 4.381], [10.637, 5.653, 5.035]], "Hf": [[4.794, 7.131, 7.399], [3.928, 8.391, 4.752], [8.399, 3.402, 4.014], [2.626, 0.899, 4.314], [6.426, 9.071, 2.697], [10.391, 1.397, 9.224], [9.435, 10.547, 4.362], [3.648, 0.9, 9.429], [1.416, 6.586, 7.248], [7.94, 2.255, 7.099], [3.107, 4.578, 4.865], [3.969, 6.816, 2.053], [4.174, 0.079, 1.605], [0.44, 2.54, 5.682], [0.735, 7.553, 2.516], [1.132, 9.169, 10.327], [10.355, 4.221, 1.016], [7.353, 10.474, 9.245], [0.385, 0.673, 2.044], [7.69, 1.568, 1.508], [9.615, 8.947, 7.813], [2.941, 3.223, 1.688], [9.614, 4.905, 8.641], [2.024, 9.837, 6.977], [2.926, 6.282, 10.012], [8.755, 7.619, 10.677], [6.381, 5.491, 5.326], [2.396, 3.612, 8.504]], "O": [[1.759, 1.809, 9.143], [6.317, 0.109, 1.676], [4.363, 6.259, 5.429], [9.304, 7.093, 8.716], [6.386, 1.719, 5.844], [9.055, 0.569, 2.432], [5.321, 10.471, 10.018], [0.518, 8.319, 6.761], [3.427, 4.919, 2.758], [4.099, 1.458, 5.475], [7.481, 9.13, 7.669], [1.616, 5.983, 5.206], [1.027, 5.239, 8.839], [4.112, 2.523, 8.184], [2.144, 2.962, 4.103], [10.05, 6.864, 3.904], [9.208, 9.418, 9.774], [3.957, 1.854, 0.491], [2.84, 10.174, 10.643], [0.612, 10.179, 8.505], [10.566, 8.137, 0.778], [9.087, 1.726, 5.267], [8.968, 0.566, 7.976], [6.418, 1.171, 8.168], [4.157, 1.83, 2.954], [2.714, 4.243, 10.598], [0.597, 5.613, 1.97], [6.349, 5.998, 7.214], [5.38, 7.422, 3.375], [4.574, 6.081, 0.374], [7.676, 3.973, 5.783], [10.717, 9.488, 3.12], [4.617, 9.967, 3.534], [2.59, 7.657, 3.344], [8.049, 3.774, 8.378], [2.283, 0.144, 2.368], [4.351, 7.781, 9.232], [9.134, 9.355, 5.874], [7.539, 7.264, 5.053], [5.047, 3.917, 4.819], [1.019, 2.643, 1.59], [1.684, 7.753, 9.033], [10.306, 4.032, 4.469], [2.011, 3.757, 6.524], [10.3, 5.672, 6.753], [3.018, 7.998, 6.671], [3.356, 5.652, 8.037], [2.291, 7.489, 0.837], [10.327, 3.299, 9.987], [8.914, 3.235, 1.943], [7.661, 5.23, 3.536], [9.208, 5.568, 10.71], [8.283, 1.221, 10.401], [3.796, 10.678, 7.657], [0.403, 1.119, 4.061], [6.807, 2.365, 3.231], [7.972, 7.796, 2.089], [7.409, 9.863, 4.245], [0.227, 0.272, 0.136], [1.512, 0.943, 6.265], [10.298, 2.762, 7.483], [4.745, 8.757, 1.291], [5.486, 8.647, 6.077], [2.435, 9.755, 5.0], [6.954, 8.504, 10.362]]}}, "structure_relaxed_by_dft": {"cubic_cell_side_angstrom": 10.735, "positions_angstrom": {"Al": [[5.006, 1.334, 6.987], [5.222, 8.709, 10.348], [8.316, 6.831, 3.528], [7.273, 8.86, 5.854], [5.391, 2.186, 4.373], [10.627, 5.644, 5.018]], "Hf": [[4.791, 7.119, 7.398], [3.915, 8.373, 4.748], [8.396, 3.383, 4.013], [2.631, 0.885, 4.298], [6.414, 9.062, 2.693], [10.378, 1.383, 9.211], [9.418, 10.53, 4.346], [3.655, 0.912, 9.415], [1.414, 6.582, 7.232], [7.933, 2.25, 7.094], [3.11, 4.577, 4.855], [3.954, 6.812, 2.04], [4.168, 0.075, 1.588], [0.45, 2.539, 5.67], [0.731, 7.552, 2.522], [1.122, 9.162, 10.312], [10.356, 4.217, 1.01], [7.345, 10.455, 9.245], [0.375, 0.706, 2.042], [7.665, 1.586, 1.498], [9.599, 8.929, 7.795], [2.938, 3.225, 1.692], [9.608, 4.888, 8.626], [2.019, 9.821, 6.977], [2.892, 6.284, 9.996], [8.746, 7.603, 10.661], [6.379, 5.472, 5.32], [2.384, 3.605, 8.499]], "O": [[1.763, 1.791, 9.128], [6.318, 0.1, 1.671], [4.362, 6.245, 5.436], [9.296, 7.081, 8.699], [6.389, 1.7, 5.831], [9.028, 0.575, 2.429], [5.31, 10.46, 10.025], [0.516, 8.314, 6.736], [3.426, 4.91, 2.764], [4.091, 1.46, 5.473], [7.464, 9.119, 7.659], [1.617, 5.98, 5.186], [1.025, 5.249, 8.837], [4.103, 2.531, 8.168], [2.139, 2.951, 4.109], [10.031, 6.848, 3.888], [9.202, 9.396, 9.761], [3.958, 1.863, 0.49], [2.833, 10.164, 10.612], [0.6, 10.168, 8.492], [10.549, 8.107, 0.774], [9.088, 1.723, 5.261], [8.959, 0.558, 7.96], [6.408, 1.167, 8.167], [4.155, 1.826, 2.949], [2.675, 4.238, 10.595], [0.619, 5.604, 1.97], [6.357, 5.996, 7.208], [5.364, 7.409, 3.373], [4.546, 6.058, 0.364], [7.667, 3.956, 5.78], [10.698, 9.474, 3.109], [4.597, 9.956, 3.525], [2.583, 7.643, 3.343], [8.038, 3.751, 8.394], [2.272, 0.158, 2.347], [4.328, 7.783, 9.225], [9.119, 9.337, 5.858], [7.524, 7.26, 5.041], [5.044, 3.904, 4.816], [1.014, 2.643, 1.594], [1.671, 7.759, 9.0], [10.298, 4.026, 4.453], [2.001, 3.771, 6.52], [10.289, 5.656, 6.736], [3.015, 7.982, 6.664], [3.343, 5.651, 8.031], [2.282, 7.506, 0.835], [10.349, 3.292, 9.969], [8.917, 3.222, 1.942], [7.648, 5.214, 3.536], [9.211, 5.556, 10.692], [8.297, 1.206, 10.389], [3.8, 10.661, 7.645], [0.41, 1.11, 4.058], [6.796, 2.357, 3.227], [7.956, 7.783, 2.083], [7.389, 9.854, 4.242], [0.223, 0.266, 0.139], [1.509, 0.942, 6.268], [10.283, 2.771, 7.476], [4.736, 8.74, 1.29], [5.479, 8.633, 6.066], [2.432, 9.742, 5.004], [6.943, 8.5, 10.348]]}}, "run_times": ["melt and quench on the learned potential PET-MAD-S 1.6, 6 runs (96 to 104 atoms): 3,238 to 9,272 s each on 4 vCPUs (AMD EPYC, Intel Xeon).", "r²SCAN+rVV10 relaxation in VASP, 6 runs (96 to 104 atoms): 256 to 427 s each on 16 vCPUs (AMD EPYC, Intel Xeon).", "r²SCAN response to a field in VASP, 4 runs (96 to 104 atoms): 739 to 1,444 s each on 16 vCPUs (AMD EPYC, Intel Xeon).", "r²SCAN+rVV10 force constants in VASP, 4 runs (96 to 104 atoms): 453 to 1,129 s each on 16 vCPUs (AMD EPYC, Intel Xeon).", "r²SCAN+rVV10 elastic constants in VASP, 6 runs (96 to 104 atoms): 698 to 1,282 s each on 16 vCPUs (AMD EPYC, Intel Xeon).", "HSE06 levels in VASP, 4 runs (96 to 104 atoms): 159 to 341 s each on 16 vCPUs (AMD EPYC, Intel Xeon).", "r²SCAN optical spectrum in VASP, 4 runs (96 to 104 atoms): 460 to 995 s each on 16 vCPUs (AMD EPYC, Intel Xeon)."]}